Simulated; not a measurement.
{"material": "amorphous SiO₂/largely crystalline HfO₂ with an oxide layer of 75% Ca and 25% Mg", "family": "dipole layers between amorphous silica and largely crystalline hafnia", "design": {"dopant": "Ca", "codopant": "Mg", "share": 25}, "added_cations_1e14_per_cm2": {"Ca": 5.44, "Mg": 1.81}, "method": "Learned potentials made this structure. NEP89 quenched the two films, and PET-MAD relaxed them, and then, with every mass set to 25 u, melted the middle of the stack at 5000 K, held it at 3200 K for 4.5 ps, cooled it to 1400 K in 9 ps and then to 100 K, and relaxed it. r²SCAN at 500 eV (PAW, Γ point, dipole correction) then relaxed it for up to 12 steps, towards 0.12 eV/Å. Atoms tagged 0 stayed where the potentials put them, and those tagged 2 moved as one body. The undoped stacks' and crystalline oxides' values were calculated beforehand in the DFT code, with the same PAW files. A threshold shift is the vacuum step of a blank, which is the same stack with a layer of HfO₂, less this stack's.", "check_against_measurements": "This method missed its check: for six elements, differences between mean shifts were 0.32 V off, where 0.25 was allowed and predicting no change gives 0.44. That supports a large change's direction, and not its size. The other quantities are unchecked. No measured shift was compared for Ca.", "limits": "There is no silicon channel, gate metal or fixed charge, and the layer was put at the interface by hand. The potentials have no explicit long-range electrostatics. PET-MAD's energies favour large dipoles more than r²SCAN's do, so it probably exaggerates differences between layers. The slab's free faces can set its gap. The melt's height is fixed by an assumed volume for each oxide, which the added thickness mostly repeats.", "note": "This is one small glass. Its step scatters from glass to glass by 0.6 to 1.2 V, depending on the layer, so only the mean of many is a prediction. A state's shares are as the DFT code divides it among the atoms, and another division would give other shares.", "zero_of_the_shifts": "The blank only adds HfO₂ to HfO₂, which should shift nothing, yet its vacuum step lies 0.26 ± 0.05 V from that of the stack with no layer, for an unknown cause. So the zero of these shifts is unsure by about that much, and those from the blank were mostly more negative than the measured ones.", "threshold_shift_of_all_cells_V": {"mean": -0.756, "standard_error": 0.079, "cells": 127, "mean_from_the_stack_with_no_layer": -0.495}, "r2SCAN": {"vacuum_step_hafnia_less_silica_eV": -0.226, "slab_gap_eV": 4.142, "highest_filled_state_shares": {"O": 0.94, "Si": 0.0, "Hf": 0.04, "Ca": 0.02, "Mg": 0.0}, "lowest_empty_state_shares": {"O": 0.64, "Si": 0.16, "Hf": 0.04, "Ca": 0.1, "Mg": 0.05}, "threshold_shift_V": -0.57, "largest_force_left_eV_per_angstrom": 0.098, "dopants": {"Ca": {"effective_coordination_number": 4.61, "oxygen_bond_angstrom": 2.314, "share_of_its_oxygens_on_Si": 0.52, "share_of_its_oxygens_on_Hf": 0.48}, "Mg": {"effective_coordination_number": 4.06, "oxygen_bond_angstrom": 2.029, "share_of_its_oxygens_on_Si": 0.5, "share_of_its_oxygens_on_Hf": 0.5}}, "Si_O_Si_bridges": 43, "oxygens_on_one_Si": 10, "O_O_bonds": 0}, "structure_from_the_learned_potentials": {"cell_angstrom": [10.5, 10.5, 28.0], "elements": "O Si O O Si O O O Si O O O Si Si O O Si O O Si Si Si O O O O O O O Si Si O O Si O Si Si O Si O O O O O O O Si O O Si O Si O Si O Si O O O Si O O O Si O O Si Si O O O O O O Hf O O Hf O Hf O Hf O O Hf O O O O O O Hf O O Hf Hf O O Hf O Hf O O O O O O Hf Hf Hf O Hf O Hf Hf O Hf O O O O Hf O O O Hf Hf O O Hf O O O Hf O O Hf O O O Hf O O O O O O Ca O Ca Ca Ca Ca O O O O Mg Mg Ca", "tags": "1110100111100111100000000110110111001101000010001111101001101001000010112221222212112121221121211111221121111122211211221122122112221211122212211111111111111111", "positions_angstrom": [[9.7, 9.308, 10.152], [0.908, 0.986, 11.631], [5.99, 6.184, 8.944], [5.727, 4.44, 7.156], [4.41, 8.212, 11.673], [9.86, 3.636, 5.757], [4.069, 10.345, 7.495], [7.635, 7.989, 10.405], [8.949, 3.79, 15.866], [6.823, 3.803, 9.462], [5.903, 7.881, 12.327], [3.89, 1.062, 5.153], [5.192, 7.603, 5.941], [6.637, 1.139, 12.161], [0.88, 5.514, 10.361], [3.145, 5.868, 9.001], [1.604, 6.378, 9.172], [2.062, 2.992, 5.506], [9.553, 6.292, 5.915], [6.739, 4.906, 8.314], [4.602, 10.347, 5.95], [10.162, 10.208, 6.383], [0.714, 2.523, 7.693], [4.682, 3.587, 5.069], [3.867, 2.398, 7.411], [8.347, 8.528, 13.089], [2.422, 1.459, 12.135], [0.279, 1.008, 5.585], [8.725, 2.05, 8.838], [8.519, 8.651, 9.218], [3.622, 2.554, 5.792], [1.47, 7.949, 9.68], [5.07, 1.614, 12.022], [7.301, 8.612, 11.886], [6.201, 0.14, 6.118], [4.479, 6.776, 8.784], [0.517, 8.621, 10.813], [0.54, 1.542, 10.15], [4.22, 1.172, 8.437], [3.452, 1.106, 9.834], [7.399, 4.626, 5.181], [4.439, 8.884, 5.243], [8.222, 4.952, 7.628], [5.248, 6.187, 5.146], [5.876, 1.428, 8.898], [1.017, 6.368, 7.622], [5.783, 4.693, 5.564], [9.318, 7.638, 8.25], [9.423, 5.26, 12.281], [0.398, 5.799, 11.947], [4.029, 9.796, 11.661], [3.774, 0.854, 11.421], [10.365, 3.696, 15.076], [8.778, 4.847, 6.081], [6.848, 10.146, 11.6], [7.301, 9.563, 6.62], [8.658, 9.953, 5.842], [1.42, 5.443, 13.136], [3.567, 7.58, 12.878], [10.303, 7.266, 7.006], [7.471, 2.045, 11.076], [10.142, 0.188, 7.937], [4.367, 7.405, 7.311], [7.21, 2.234, 9.463], [7.586, 9.566, 8.223], [0.325, 8.695, 6.352], [10.347, 1.604, 8.704], [0.586, 2.57, 6.077], [7.321, 1.414, 13.567], [6.732, 8.081, 6.218], [10.376, 1.461, 12.744], [4.388, 7.772, 10.105], [8.707, 9.46, 20.917], [5.208, 6.738, 21.116], [1.709, 8.212, 22.502], [10.389, 5.367, 19.212], [3.45, 1.816, 22.926], [10.454, 0.375, 21.396], [5.201, 4.208, 20.919], [10.455, 5.624, 21.403], [1.602, 5.215, 17.213], [5.21, 8.211, 22.506], [6.534, 6.572, 15.266], [3.6, 2.196, 15.432], [6.956, 0.374, 21.403], [0.028, 0.675, 15.507], [6.954, 1.813, 22.931], [5.265, 0.136, 17.294], [10.458, 9.507, 22.869], [1.706, 6.737, 21.114], [0.335, 7.497, 11.982], [8.748, 3.972, 18.86], [1.704, 1.488, 21.11], [8.563, 0.009, 17.312], [8.702, 2.96, 22.507], [1.754, 9.211, 18.795], [3.497, 2.843, 18.799], [3.236, 6.31, 15.364], [6.965, 1.277, 17.749], [5.137, 5.228, 17.23], [1.702, 2.959, 22.503], [6.961, 9.507, 22.879], [6.836, 8.108, 18.903], [10.371, 2.791, 18.935], [3.457, 7.067, 22.926], [1.709, 7.803, 17.222], [7.079, 2.786, 19.125], [5.256, 3.971, 18.804], [0.058, 1.166, 17.437], [3.367, 6.578, 17.477], [10.454, 1.812, 22.927], [3.456, 5.624, 21.401], [8.707, 6.738, 21.115], [3.513, 1.458, 17.284], [1.664, 3.886, 18.741], [8.705, 1.49, 21.114], [10.461, 6.684, 17.436], [3.431, 8.033, 19.041], [3.46, 9.51, 22.877], [10.459, 7.065, 22.93], [3.422, 5.328, 19.207], [8.646, 9.1, 18.78], [5.213, 9.458, 20.921], [5.206, 1.486, 21.117], [8.654, 2.548, 16.933], [8.709, 8.211, 22.504], [6.955, 5.623, 21.404], [1.588, 2.518, 17.156], [6.998, 5.368, 19.095], [3.455, 0.374, 21.4], [6.945, 4.256, 22.88], [1.712, 9.459, 20.916], [1.906, 0.05, 17.294], [5.202, 2.962, 22.505], [6.93, 0.084, 19.333], [10.483, 0.072, 19.194], [5.085, 9.225, 18.787], [8.696, 4.21, 20.922], [6.959, 7.064, 22.931], [1.702, 4.208, 20.92], [6.723, 6.707, 17.323], [10.447, 4.256, 22.876], [3.451, 4.259, 22.877], [3.496, 0.093, 19.287], [7.774, 4.01, 14.789], [5.521, 2.642, 17.204], [8.912, 5.016, 17.0], [8.836, 3.2, 12.856], [5.026, 7.835, 17.126], [1.717, 7.659, 14.107], [8.556, 6.486, 14.231], [5.345, 3.784, 15.365], [1.491, 2.021, 14.607], [10.426, 8.097, 18.944], [1.153, 9.868, 11.621], [0.051, 6.696, 15.357], [8.607, 7.623, 17.207], [4.824, 7.099, 14.465], [1.32, 5.155, 15.156], [8.96, 10.486, 14.227]]}, "structure_after_r2SCAN": {"cell_angstrom": [10.5, 10.5, 28.0], "elements": "O Si O O Si O O O Si O O O Si Si O O Si O O Si Si Si O O O O O O O Si Si O O Si O Si Si O Si O O O O O O O Si O O Si O Si O Si O Si O O O Si O O O Si O O Si Si O O O O O O Hf O O Hf O Hf O Hf O O Hf O O O O O O Hf O O Hf Hf O O Hf O Hf O O O O O O Hf Hf Hf O Hf O Hf Hf O Hf O O O O Hf O O O Hf Hf O O Hf O O O Hf O O Hf O O O Hf O O O O O O Ca O Ca Ca Ca Ca O O O O Mg Mg Ca", "tags": "1110100111100111100000000110110111001101000010001111101001101001000010112221222212112121221121211111221121111122211211221122122112221211122212211111111111111111", "positions_angstrom": [[9.647, 9.251, 10.169], [0.848, 0.855, 11.552], [5.976, 6.167, 8.955], [5.727, 4.44, 7.156], [4.255, 8.209, 11.581], [9.86, 3.636, 5.757], [4.069, 10.345, 7.495], [7.543, 7.906, 10.31], [8.686, 3.612, 15.441], [6.825, 3.785, 9.447], [5.732, 7.817, 12.228], [3.89, 1.062, 5.153], [5.192, 7.603, 5.941], [6.53, 1.02, 12.1], [0.8, 5.408, 10.173], [3.162, 5.845, 9.001], [1.614, 6.341, 9.138], [2.062, 2.992, 5.506], [9.553, 6.292, 5.915], [6.739, 4.906, 8.314], [4.602, 10.347, 5.95], [10.162, 10.208, 6.383], [0.714, 2.523, 7.693], [4.682, 3.587, 5.069], [3.867, 2.398, 7.411], [8.177, 8.403, 12.948], [2.327, 1.393, 12.088], [0.279, 1.008, 5.585], [8.735, 2.052, 8.869], [8.485, 8.62, 9.21], [3.622, 2.554, 5.792], [1.453, 7.894, 9.674], [4.994, 1.606, 11.992], [7.132, 8.531, 11.765], [6.201, 0.14, 6.118], [4.479, 6.776, 8.784], [0.46, 8.516, 10.799], [0.624, 1.449, 10.07], [4.22, 1.172, 8.437], [3.437, 1.11, 9.814], [7.399, 4.626, 5.181], [4.439, 8.884, 5.243], [8.222, 4.952, 7.628], [5.248, 6.187, 5.146], [5.868, 1.422, 8.852], [1.017, 6.368, 7.622], [5.783, 4.693, 5.564], [9.318, 7.638, 8.25], [9.289, 5.114, 11.976], [0.286, 5.631, 11.74], [3.946, 9.794, 11.65], [3.699, 0.842, 11.404], [10.112, 3.519, 14.684], [8.778, 4.847, 6.081], [6.69, 10.06, 11.436], [7.301, 9.563, 6.62], [8.658, 9.953, 5.842], [1.332, 5.133, 12.829], [3.345, 7.518, 12.682], [10.303, 7.266, 7.006], [7.381, 1.952, 11.046], [10.142, 0.188, 7.937], [4.367, 7.405, 7.311], [7.192, 2.212, 9.443], [7.586, 9.566, 8.223], [0.325, 8.695, 6.352], [10.347, 1.604, 8.704], [0.586, 2.57, 6.077], [7.172, 1.185, 13.53], [6.732, 8.081, 6.218], [10.247, 1.363, 12.543], [4.342, 7.854, 9.999], [8.49, 9.22, 20.419], [4.99, 6.497, 20.618], [1.491, 7.971, 22.004], [10.165, 5.14, 18.731], [3.232, 1.575, 22.428], [10.237, 0.135, 20.898], [4.983, 3.968, 20.421], [10.237, 5.384, 20.904], [1.39, 5.011, 16.778], [4.992, 7.97, 22.008], [6.367, 6.355, 14.855], [3.419, 1.961, 14.986], [6.738, 0.133, 20.905], [-0.096, 0.444, 15.114], [6.736, 1.573, 22.433], [5.063, -0.076, 16.794], [10.24, 9.266, 22.371], [1.488, 6.496, 20.616], [0.222, 7.332, 11.885], [8.52, 3.737, 18.398], [1.487, 1.247, 20.612], [8.324, -0.222, 16.761], [8.484, 2.72, 22.009], [1.55, 8.981, 18.309], [3.29, 2.621, 18.331], [3.043, 6.07, 14.974], [6.744, 1.074, 17.255], [4.922, 5.019, 16.768], [1.484, 2.719, 22.005], [6.743, 9.266, 22.381], [6.614, 7.881, 18.416], [10.156, 2.573, 18.46], [3.24, 6.827, 22.428], [1.5, 7.61, 16.703], [6.857, 2.547, 18.657], [5.045, 3.744, 18.324], [-0.113, 0.969, 17.003], [3.162, 6.341, 17.031], [10.237, 1.572, 22.429], [3.238, 5.384, 20.903], [8.489, 6.497, 20.617], [3.33, 1.24, 16.826], [1.457, 3.667, 18.28], [8.487, 1.25, 20.615], [10.244, 6.465, 16.998], [3.226, 7.804, 18.553], [3.242, 9.269, 22.379], [10.241, 6.824, 22.432], [3.205, 5.089, 18.733], [8.428, 8.887, 18.285], [4.995, 9.218, 20.423], [4.988, 1.246, 20.619], [8.416, 2.343, 16.47], [8.491, 7.97, 22.005], [6.737, 5.382, 20.906], [1.394, 2.324, 16.683], [6.785, 5.133, 18.621], [3.237, 0.133, 20.902], [6.728, 4.015, 22.382], [1.494, 9.218, 20.418], [1.719, -0.149, 16.855], [4.984, 2.721, 22.007], [6.736, -0.148, 18.818], [10.238, -0.164, 18.701], [4.876, 9.005, 18.285], [8.479, 3.97, 20.424], [6.742, 6.823, 22.433], [1.485, 3.968, 20.422], [6.526, 6.475, 16.872], [10.23, 4.015, 22.378], [3.233, 4.018, 22.379], [3.305, -0.138, 18.792], [7.529, 3.85, 14.36], [5.31, 2.438, 16.725], [8.645, 4.83, 16.566], [8.782, 3.039, 12.601], [4.808, 7.632, 16.597], [1.538, 7.609, 14.028], [8.363, 6.281, 13.844], [5.105, 3.562, 14.854], [1.287, 1.912, 14.287], [10.22, 7.881, 18.47], [1.122, 9.746, 11.606], [-0.158, 6.466, 14.941], [8.402, 7.431, 16.73], [4.643, 6.978, 14.229], [1.134, 4.955, 14.758], [8.588, 10.146, 14.374]]}, "run_times": ["melt and quench of 2 cells with the learned potential PET-MAD, 64 runs (160 atoms): 1,933 to 5,438 s each on 4 vCPUs (AMD EPYC, Intel Xeon).", "r²SCAN relaxation, 127 runs (160 atoms): 93 to 488 s each on 16 vCPUs (AMD EPYC, Intel Xeon).", "HSE06 single point, 4 runs (160 atoms): 426 to 916 s each on 16 vCPUs (AMD EPYC, Intel Xeon)."]}